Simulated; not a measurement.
{"formula": "C10H14N4O2", "space_group": "Cc", "property": "refractive index and optical absorption", "method": {"name": "r²SCAN+rVV10 by independent particles, moved to HSE06's gap, without excitons, local fields, phonons or spin–orbit coupling", "program": "dft", "known_error": "In our tests on three crystals of molecules or rare-gas atoms the refractive index was 6 to 9% too high, partly because their relaxed cells are denser than the measured ones."}, "notes": ["The onsets rest on HSE06's gap, which is too narrow in such crystals, and leave out excitons, which lower a real edge and so take back much of that error, or reverse it. In our two tests, that gap lay 0.3 and 0.4 eV above the measured edge of absorption.", "Coordinates of k are in the reciprocal axes of the conventional cell.", "The remaining notes are on the crystal's structure and ground state.", "In a crystal of molecules, the gap in r²SCAN+rVV10 was typically 35 to 45% narrower than by G₀W₀ in our tests."], "structure": {"cell": {"a": 5.197, "b": 22.596, "c": 8.751, "beta": 103.91}, "sites": [["C", "4a", 0, 0.0269, 0], ["C", "4a", -0.0099, 0.1005, 0.8], ["C", "4a", 0.093, 0.3701, 0.6387], ["C", "4a", 0.2011, 0.2593, 0.1067], ["C", "4a", 0.2281, 0.0528, 0.0913], ["C", "4a", 0.2194, 0.1267, 0.8918], ["C", "4a", 0.301, 0.1831, 0.3094], ["C", "4a", 0.3415, 0.1026, 0.0401], ["C", "4a", 0.3602, 0.098, 0.4817], ["C", "4a", 0.3816, 0.4491, 0.3537], ["H", "4a", 0.0416, 0.2383, 0.0185], ["H", "4a", 0.1154, 0.2866, 0.184], ["H", "4a", 0.1818, 0.074, 0.4216], ["H", "4a", 0.2564, 0.2883, 0.6864], ["H", "4a", 0.2652, 0.3833, 0.595], ["H", "4a", 0.2034, 0.4692, 0.2822], ["H", "4a", 0.319, 0.2865, 0.0466], ["H", "4a", 0.3271, 0.3701, 0.8549], ["H", "4a", 0.3221, 0.034, 0.205], ["H", "4a", 0.3201, 0.1234, 0.5793], ["H", "4a", 0.4452, 0.1941, 0.9211], ["H", "4a", 0.4158, 0.4883, 0.043], ["H", "4a", 0.3995, 0.3796, 0.1872], ["H", "4a", 0.5149, 0.0656, 0.5265], ["O", "4a", 0.0947, 0.1956, 0.3518], ["O", "4a", 0.3166, 0.1747, 0.8322], ["N", "4a", 0.0784, 0.3052, 0.626], ["N", "4a", 0.1481, 0.3886, 0.8024], ["N", "4a", 0.3795, 0.2159, 0.1982], ["N", "4a", 0.4571, 0.1368, 0.3758]], "relaxed_in": "r²SCAN+rVV10", "starting_structure": "a measured one from the Crystallography Open Database"}, "values": {"refractive_index_at_long_wavelengths": 1.72, "electronic_permittivity": 2.94, "refractive_index_at_589_nm": 1.75, "refractive_index_at_589_nm_by_polarisation": {"at 36° from c": 1.72, "along b": 1.74, "at 50° from a": 1.78}, "birefringence_at_long_wavelengths": 0.049, "birefringence_at_589_nm": 0.058, "abbe_number": 32, "onset_of_direct_absorption_at_1_per_μm_eV": 4.84, "onset_above_band_gap_eV": 0.1, "onset_of_direct_absorption_at_10_per_μm_eV": 5.08, "direct_absorption_at_589_nm_per_μm": 0, "efficiency_of_an_ideal_solar_cell_0.5_μm_thick_by_direct_absorption_percent": 0.0}, "ground_state": {"method": "r²SCAN+rVV10", "program": "dft", "energy_above_hull_meV_per_atom": 237, "magnetic_order": "none"}, "notes_on_the_results": {"notes": ["Every transition is moved up by 0.99 eV, which makes the least direct gap 4.74 eV, as in HSE06. That is also its band gap.", "The transition across r²SCAN+rVV10's least direct gap, at the zone-boundary point k = (0.5, 0.5, 0), is weak: its Kane energy 2|p|²/m is 0.08 eV, as a mean over polarisations. The first transition at that point whose mean Kane energy is 1 eV or more lies 1.20 eV higher.", "Some polarisation reaches 1 per μm at 4.74 eV, and at 5.14 eV all of them do, a spread of 0.39 eV. The first polarisation lies at 28° from c and the last at 33° from a, 71° apart.", "Up to 12 eV, the mean ε₂, smoothed by 0.1 eV, has peaks of 3.3 at 5.9 eV, 3.5 at 6.8 eV and 1.1 at 7.6 eV.", "The remaining notes are on the crystal's structure and ground state.", "Its volume ends 8% smaller than in the measured structure from which it began. The calculation leaves out thermal and zero-point expansion."]}, "run_times": {"this_property": ["HSE06 single point with band energies (60 atoms, 15 k-points, bands at 6 k-points): 48 s on 16 vCPUs (Intel Xeon).", "r²SCAN+rVV10 single point with independent-particle optics (60 atoms, 36 k-points, 217 bands, k·p interpolation between the k-points): 56 s on 16 vCPUs (AMD EPYC).", "r²SCAN+rVV10 single point with independent-particle optics (60 atoms, 36 k-points, 1 k-point for the optics, 86 empty bands): 30 s on 16 vCPUs (AMD EPYC).", "Together these used 36 vCPU-minutes."]}}